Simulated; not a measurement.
{"material": "monolayer TiS₃ on Al(110)", "family": "contacts to monolayer semiconductors", "design": {"channel": "TiS3", "contact": "Al", "face": "(110)"}, "system": "monolayer TiS₃ on Al(110)", "channel": "TiS₃", "contact": "Al", "contact_structure": "fcc", "contact_face": "(110)", "method": "One unstrained sheet on a slab of the contact, relaxed in r²SCAN+rVV10 by our DFT code, with 0.1 eV of Gaussian smearing, from a structure that the learned potential PET-MAD had chosen and relaxed. The free sheet's HSE06 band edges, with spin–orbit shifts from r²SCAN in VASP, are placed by the electrostatic potential at the sheet's innermost atoms. The values are the cells' weighted mean.", "check_against_measurements": {"summary": "Against published spectra of 18 monolayers on clean conductors (such as those of Bruix et al.), hole barriers were 0.20 eV off (root mean square, and 0.64 at worst), and the change from one channel to another 0.13 eV off, while three monolayer transistors' electron barriers (Xing et al. and Liu et al.) were 0.16 to 0.63 eV under the calculated ones. The change from one contact to another is much less sure: in those spectra it was 0.23 eV off, no better than predicting no change (0.20), and in devices, mostly of thicker flakes that were calculated as one sheet, it was 0.34 eV off against 0.42, a gain that rests on one laboratory's series, with only 5 of 14 large calculated changes measured at half their size or more. One more measured contact gave no result, as its relaxation didn't settle. A later comparison, with one spectrum each of MoSSe, WSSe, PtTe₂, phosphorene, arsenene and PbI₂ (such as that of Sakano et al.), was worse: their hole barriers were 0.38 eV off (0.73 for phosphorene), and a change of channel 0.41 eV, against 0.73 for predicting none. Beyond those, only the dichalcogenides of Mo and W, PtSe₂, InSe and GaSe were compared. The other properties, the metallic compounds and most of the other contacts weren't.", "properties": {"electron barrier": {"bar": "missed, with an error of 0.23 eV in a change of contact in spectra, against 0.20 for predicting no change, though it met the bar in devices and, over all the spectra, for a change of channel", "least_change_taken_as_resolved": "0.45 eV"}, "hole barrier": {"bar": "missed, with an error of 0.23 eV in a change of contact in spectra, against 0.20 for predicting no change, though it met the bar in devices and, over all the spectra, for a change of channel", "least_change_taken_as_resolved": "0.45 eV"}}, "failed": {"a barrier's change between two contacts, against spectra": "an error in a change of 0.23 eV, against a bar of 0.40 and 0.20 for predicting no change, though it beat that against devices"}}, "limits": "This is an ideal, clean and static contact to an undoped sheet, unlike a metal that is evaporated straight onto one. The free sheet's edges are moved rigidly, which leaves out the contact's screening of the gap and the mixing of their states. Barriers read from transistors can be far lower. Only pure Fe, Co and Ni have spin, and no charge density wave is looked for, though a contact's free top layer can relax into one. The sheet can shift one thin slab's work function by up to about 0.3 eV.", "caution": "Some of these results are doubtful; see the notes after them.", "definitions": "The electron barrier is the sheet's conduction edge less the Fermi level, and the hole barrier the Fermi level less its valence edge. The spacing is between the two facing planes of atoms. The work of separation parts the two without letting either relax.", "free_sheet": {"structure": "ZrSe₃ type", "lattice_A": [3.401, 5.006], "ionisation_energy_eV": 5.817, "electron_affinity_eV": 4.702}, "values": {"electron_barrier_eV": 0.137, "hole_barrier_eV": 0.979, "work_function_of_slab_underside_eV": 4.13, "vacuum_level_change_on_adding_sheet_eV": 0.842, "rigid_work_of_separation_J_per_m2": 1.819, "spacing_between_outer_planes_A": 2.167}, "cells": [{"contact_thickness": "6 planes", "contact_strains": [0.0247, -0.0154], "area_A2": 34.05, "weight": 0.5, "values": {"electron_barrier_eV": 0.124, "hole_barrier_eV": 0.991, "work_function_of_slab_underside_eV": 4.078, "vacuum_level_change_on_adding_sheet_eV": 0.882, "rigid_work_of_separation_J_per_m2": 1.888, "spacing_between_outer_planes_A": 2.165}, "largest_force_eV_per_A": 0.019, "structure_from_learned_potential": {"cell_A": [[0.0, 5.006, 0.0], [-6.802, 0.0, 0.0], [0.0, 0.0, 28.836]], "symbols": ["Ti", "Ti", "S", "S", "S", "S", "S", "S", "Ti", "Ti", "S", "S", "S", "S", "S", "S", "Al", "Al", "Al", "Al", "Al", "Al", "Al", "Al", "Al", "Al", "Al", "Al", "Al", "Al", "Al", "Al", "Al", "Al"], "positions_A": [[-10.212, 2.514, 20.346], [-8.506, 5.006, 17.618], [-10.137, 3.774, 16.146], [-8.514, 3.533, 21.83], [-10.29, 6.246, 16.147], [-8.513, 6.499, 21.835], [-10.212, 5.015, 19.386], [-8.513, 2.509, 18.579], [-6.811, 2.514, 20.349], [-5.117, 5.018, 17.618], [-6.781, 3.76, 16.199], [-5.111, 3.53, 21.836], [-6.842, 6.256, 16.201], [-5.111, 6.496, 21.829], [-6.811, 5.015, 19.395], [-5.109, 2.522, 18.58], [-2.357, 3.446, 13.928], [-0.003, 0.006, 14.122], [-4.451, 1.571, 13.932], [-2.199, 0.861, 12.657], [-6.804, 2.507, 12.672], [-4.608, 4.158, 12.655], [-2.267, 3.337, 11.12], [-6.802, 0.0, 11.12], [-4.535, 1.669, 11.12], [-2.267, 0.834, 9.789], [-6.802, 2.503, 9.789], [-4.535, 4.172, 9.789], [-2.267, 3.337, 8.3], [-6.802, 0.0, 8.3], [-4.535, 1.669, 8.3], [-2.267, 0.834, 7.0], [-6.802, 2.503, 7.0], [-4.535, 4.172, 7.0]]}, "structure_after_dft": {"cell_A": [[0.0, 5.006, 0.0], [-6.802, 0.0, 0.0], [0.0, 0.0, 28.836]], "symbols": ["Ti", "Ti", "S", "S", "S", "S", "S", "S", "Ti", "Ti", "S", "S", "S", "S", "S", "S", "Al", "Al", "Al", "Al", "Al", "Al", "Al", "Al", "Al", "Al", "Al", "Al", "Al", "Al", "Al", "Al", "Al", "Al"], "positions_A": [[-10.209, 2.507, 20.305], [-8.502, 5.012, 17.599], [-10.155, 3.777, 16.152], [-8.507, 3.53, 21.799], [-10.262, 6.241, 16.153], [-8.512, 6.498, 21.812], [-10.209, 5.01, 19.366], [-8.508, 2.5, 18.551], [-6.808, 2.507, 20.31], [-5.113, 5.005, 17.6], [-6.777, 3.77, 16.189], [-5.104, 3.522, 21.811], [-6.838, 6.246, 16.188], [-5.108, 6.49, 21.799], [-6.808, 5.009, 19.373], [-5.108, 2.513, 18.551], [-2.373, 3.458, 13.95], [-0.002, 0.001, 14.114], [-4.432, 1.549, 13.95], [-2.2, 0.861, 12.628], [-6.803, 2.503, 12.645], [-4.605, 4.145, 12.628], [-2.267, 3.337, 11.139], [-6.802, 0.0, 11.139], [-4.535, 1.669, 11.139], [-2.267, 0.834, 9.806], [-6.802, 2.503, 9.806], [-4.535, 4.172, 9.806], [-2.267, 3.337, 8.336], [-6.802, 0.0, 8.336], [-4.535, 1.669, 8.336], [-2.267, 0.834, 7.042], [-6.802, 2.503, 7.042], [-4.535, 4.172, 7.042]]}}, {"contact_thickness": "7 planes", "contact_strains": [0.0247, -0.0154], "area_A2": 34.05, "weight": 0.5, "values": {"electron_barrier_eV": 0.149, "hole_barrier_eV": 0.966, "work_function_of_slab_underside_eV": 4.182, "vacuum_level_change_on_adding_sheet_eV": 0.801, "rigid_work_of_separation_J_per_m2": 1.749, "spacing_between_outer_planes_A": 2.168}, "largest_force_eV_per_A": 0.009, "structure_from_learned_potential": {"cell_A": [[0.0, 5.006, 0.0], [-6.802, 0.0, 0.0], [0.0, 0.0, 30.241]], "symbols": ["Ti", "Ti", "S", "S", "S", "S", "S", "S", "Ti", "Ti", "S", "S", "S", "S", "S", "S", "Al", "Al", "Al", "Al", "Al", "Al", "Al", "Al", "Al", "Al", "Al", "Al", "Al", "Al", "Al", "Al", "Al", "Al", "Al", "Al", "Al"], "positions_A": [[-10.222, 2.509, 21.751], [-8.513, 5.003, 19.024], [-10.142, 3.773, 17.554], [-8.525, 3.527, 23.235], [-10.297, 6.245, 17.555], [-8.524, 6.494, 23.24], [-10.22, 5.012, 20.791], [-8.521, 2.505, 19.984], [-6.821, 2.509, 21.755], [-5.125, 5.016, 19.024], [-6.786, 3.756, 17.601], [-5.122, 3.525, 23.241], [-6.85, 6.253, 17.603], [-5.121, 6.491, 23.234], [-6.82, 5.011, 20.801], [-5.12, 2.518, 19.985], [-2.353, 3.439, 15.346], [-0.004, 0.002, 15.523], [-4.461, 1.57, 15.347], [-2.209, 0.856, 14.057], [-6.805, 2.505, 14.056], [-4.598, 4.156, 14.051], [-2.267, 3.337, 12.559], [-6.802, 0.0, 12.559], [-4.535, 1.669, 12.559], [-2.267, 0.834, 11.16], [-6.802, 2.503, 11.16], [-4.535, 4.172, 11.16], [-2.267, 3.337, 9.775], [-6.802, 0.0, 9.775], [-4.535, 1.669, 9.775], [-2.267, 0.834, 8.306], [-6.802, 2.503, 8.306], [-4.535, 4.172, 8.306], [-2.267, 3.337, 7.0], [-6.802, 0.0, 7.0], [-4.535, 1.669, 7.0]]}, "structure_after_dft": {"cell_A": [[0.0, 5.006, 0.0], [-6.802, 0.0, 0.0], [0.0, 0.0, 30.241]], "symbols": ["Ti", "Ti", "S", "S", "S", "S", "S", "S", "Ti", "Ti", "S", "S", "S", "S", "S", "S", "Al", "Al", "Al", "Al", "Al", "Al", "Al", "Al", "Al", "Al", "Al", "Al", "Al", "Al", "Al", "Al", "Al", "Al", "Al", "Al", "Al"], "positions_A": [[-10.215, 2.503, 21.726], [-8.507, 5.011, 19.019], [-10.16, 3.778, 17.571], [-8.514, 3.526, 23.22], [-10.268, 6.236, 17.573], [-8.518, 6.494, 23.233], [-10.215, 5.006, 20.788], [-8.514, 2.497, 19.971], [-6.814, 2.503, 21.731], [-5.12, 5.0, 19.02], [-6.786, 3.768, 17.609], [-5.111, 3.518, 23.233], [-6.84, 6.242, 17.609], [-5.115, 6.487, 23.219], [-6.814, 5.006, 20.795], [-5.114, 2.509, 19.971], [-2.367, 3.454, 15.369], [-0.003, -0.0, 15.529], [-4.441, 1.551, 15.368], [-2.206, 0.867, 14.041], [-6.804, 2.503, 14.063], [-4.6, 4.138, 14.041], [-2.267, 3.337, 12.548], [-6.802, 0.0, 12.548], [-4.535, 1.669, 12.548], [-2.267, 0.834, 11.161], [-6.802, 2.503, 11.161], [-4.535, 4.172, 11.161], [-2.267, 3.337, 9.78], [-6.802, 0.0, 9.78], [-4.535, 1.669, 9.78], [-2.267, 0.834, 8.324], [-6.802, 2.503, 8.324], [-4.535, 4.172, 8.324], [-2.267, 3.337, 7.0], [-6.802, 0.0, 7.0], [-4.535, 1.669, 7.0]]}}], "notes_on_the_results": {"notes": ["in the slab's own method the sheet's conduction edge lies at −0.23 eV from the Fermi level, so with 0.1 eV of smearing electrons enter that band and hold the Fermi level there; the electron barrier uses HSE06's edge with its spin–orbit shift, which lies at +0.37 eV from that one", "a bond in the sheet has changed by over 10%, so the barriers only say where the free sheet's edges would lie"]}, "run_times": ["starting structure from the learned potential PET-MAD, 2 runs (34 to 37 atoms): 36 to 41 s each on 16 vCPUs (AMD EPYC).", "r²SCAN+rVV10 relaxation in our DFT code, 2 runs (34 to 37 atoms): 65 to 71 s each on 16 vCPUs (AMD EPYC, Intel Xeon).", "r²SCAN+rVV10 single point in our DFT code, 2 runs (34 to 37 atoms): 53 to 60 s each on 16 vCPUs (AMD EPYC, Intel Xeon).", "r²SCAN+rVV10 single points on the whole and its two parts in our DFT code, 2 runs (34 to 37 atoms): 59 to 62 s each on 16 vCPUs (AMD EPYC)."]}